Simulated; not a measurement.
{"formula": "BaGe", "space_group": "I4_1/amd", "property": "relaxed structure and formation energy", "method": {"name": "r²SCAN", "program": "dft", "known_error": "On alloys and other crystals with few anions or none in our tests, it missed measured formation enthalpies by 0.05 eV per atom and volumes by 1.5% on average. Its competing phases and elements may have used any of our builds. Put on one zero, their energies agreed within 0.13 meV per atom in nine of ten, but about one magnetic run in fifty ended in another state."}, "notes": ["A learned potential took the relaxation's first steps, and DFT finished it. No distortion of lower symmetry was looked for, except any that an order of spins or orbitals brings, so the crystal may be unstable against one.", "The hull is built from a list of measured and predicted phases of these elements, in the same method. Most of those were relaxed by a learned potential and then loosely by DFT, which in a few left the potential's cell as it was.", "The states at the Fermi level are averaged over about 0.1 eV.", "The formation energy is relative to bcc Ba and diamond Ge."], "structure": {"origin_choice": 2, "cell": {"a": 4.703, "c": 24.327}, "sites": [["Ba", "8e", 0, 0.25, 0.0683], ["Ge", "8e", 0, 0.25, 0.2192]], "relaxed_in": "r²SCAN", "before_relaxation": {"source": "a calculated one from the Alexandria database", "space_group": "I4_1/amd", "origin_choice": 2, "cell": {"a": 4.737, "c": 24.424}, "sites": [["Ba", "8e", 0, 0.25, 0.0683], ["Ge", "8e", 0, 0.25, 0.2191]]}}, "values": {"formation_energy_eV_per_atom": -0.667, "energy_above_hull_meV_per_atom": 52, "cohesive_energy_eV_per_atom": 3.62, "band_gap_eV": 0.0, "states_at_fermi_level_per_eV_per_atom": 0.22, "unenhanced_sommerfeld_coefficient_mJ_per_K2_per_mol_of_atoms": 0.51, "density_g_per_cm3": 5.18, "volume_Å3_per_atom": 33.63, "magnetic_order": "none", "dimensions_of_bonding": 3, "is_polar": false, "nearest_neighbours_Å": {"Ge–Ge": 2.79, "Ba–Ge": 3.37}, "neighbours": {"Ba": "7 Ge (2 at 3.37, 4 at 3.45 and 1 at 3.67 Å) and 6 Ba (2 at 4.07 and 4 at 4.32 Å)", "Ge": "2 Ge at 2.79 Å (115° apart) and 7 Ba (2 at 3.37, 4 at 3.45 and 1 at 3.67 Å)"}, "lowest_mixture_of_other_formulas": [{"formula": "Ba7Ge6", "space_group": "Pnma", "share_of_atoms": 0.65, "formation_energy_eV_per_atom": -0.69, "structure_is_from": "the Materials Project"}, {"formula": "Ba3Ge4", "space_group": "P4_2/mnm", "share_of_atoms": 0.35, "formation_energy_eV_per_atom": -0.687, "structure_is_from": "the Materials Project"}], "energy_above_that_mixture_meV_per_atom": 23}, "measured": ["Measured on BaGe (Cmcm): volume 32.45 Å³/atom (diffraction)."], "notes_on_the_results": {"notes": ["The crystal lies 52 meV per atom above another structure of this formula, a measured one (COD 2311050) in space group Cmcm. That structure has a formation energy of −0.719 eV per atom and 33.1 Å³ per atom, and is listed with 4 atoms in its primitive cell. On its own mesh of k-points, that structure's gap is zero in r²SCAN.", "The Ba₃Ge₄ in the mixture lies 2 meV per atom below a measured form, which is in space group Cmmm (COD 1537183).", "No moments survive from a start with parallel spins.", "It has no gap, as the valence and conduction bands overlap, by at least 0.49 eV."]}, "run_times": {"relaxation_and_ground_state": ["The learned potential PET-MAD, first guess at the structure, which DFT may not use (8 atoms): 12 s on 4 vCPUs (AMD EPYC).", "r²SCAN single point, 4 runs (8 atoms): from 6 s (128 k-points, light settings) to 24 s (324 k-points) on 4 vCPUs, summing to 48 s.", "r²SCAN relaxation (8 atoms, 128 k-points, 5 steps): 21 s on 4 vCPUs (Intel Xeon).", "r²SCAN single point with band energies, 2 runs (8 atoms, 243 k-points): 8 s (bands at 87 k-points) and 10 s (bands at 294 k-points) on 16 vCPUs.", "r²SCAN single point with band energies, 2 runs (8 atoms, 243 k-points): 22 s (bands at 21 k-points) and 26 s (bands at 24 k-points) on 4 vCPUs (Intel Xeon).", "Together these used 13 vCPU-minutes."]}}